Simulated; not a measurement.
{"formula": "Ge3SeS2", "space_group": "P2_1/m", "property": "point defect", "of": {"defect": "S vacancy", "site": ["S", "2e", 0.7333, 0.25, 0.9491]}, "method": {"name": "HSE06 supercell at one k-point, with the atoms held where r²SCAN+rVV10 left them after a search in PBEsol, and corrected for its size", "program": "VASP 6.6.1, with our DFT code for the band gap and the permittivities, and pydefect 0.10.1 for the correction", "known_error": "Seven anion vacancies' levels were 0.5 eV from measured ones on average."}, "notes": ["Charges from +2 to −2 were calculated, in a supercell of 72 atoms whose images lie 11.6 Å apart. There, at one mean-value k-point, away from Γ, VASP relaxed 15 defect structures with PBEsol, and then, with r²SCAN+rVV10, the best at each charge that the defect held. A relaxation stops, often at its first step in the second functional, once it is predicted to gain under 4 meV more in the first or 8 meV in the second, and that gain is counted. One that runs out of steps may have up to 50 meV left. The size correction (after Kumagai and Oba) uses a static permittivity of 18 to 32 by axis. Of two sites it is on the one that is lowest at a charge of +2, by 0.25 eV in PBEsol. Its other charges were started only there, and on another site its levels may differ."], "caution": "Some of these results are doubtful; see the notes after them.", "values": {"host_band_gap_eV": 0.9, "stable_charges": [2, 0, -2], "further_charges_may_be_stable": true, "transition_levels": [{"charges": "+2/0", "above_valence_band_eV": 0.42, "below_conduction_band_eV": 0.47}, {"charges": "0/-2", "above_valence_band_eV": 0.61, "below_conduction_band_eV": 0.29}]}, "structure": {"cell": {"a": 5.785, "b": 3.664, "c": 12.435, "beta": 98.87}, "sites": [["Ge", "2e", 0.1215, 0.25, 0.1519], ["Ge", "2e", 0.255, 0.25, 0.4931], ["Ge", "2e", 0.3393, 0.25, 0.8312], ["Se", "2e", 0.5227, 0.25, 0.2841], ["S", "2e", 0.7333, 0.25, 0.9491], ["S", "2e", 0.9478, 0.25, 0.6117]], "relaxed_in": "r²SCAN+rVV10", "starting_structure": "a calculated one from the Alexandria database"}, "ground_state": {"method": "r²SCAN+rVV10", "program": "our DFT code", "energy_above_hull_meV_per_atom": 64, "magnetic_order": "none"}, "notes_on_the_results": {"notes": ["VASP then ran HSE06 on five of the defect's structures and on the perfect cell, with the atoms held. Those are the states that were stable in r²SCAN or might become so, and the hybrid hasn't tested any other charge. The valence-band top is the perfect cell's highest level, moved by r²SCAN's step from its k-point to the true top, and the gap of 0.9 eV is HSE06's by our DFT code.", "As the Fermi level rises through the gap, the defect's charge seems to go from +2 to 0, then −2. (+2/0) lies 0.42 eV above the valence-band top and 0.47 eV below the conduction-band bottom. It takes more than one electron at once (negative U), and there the charge +1 lies 0.27 eV higher. (0/−2) lies 0.61 eV above the valence-band top and 0.29 eV below the conduction-band bottom. It takes more than one electron at once, but there the charge −1 lies 0.02 eV higher, so near that a negative U isn't shown.", "Counting from the valence-band top, the study from r²SCAN+rVV10's energies, in the same gap, has (+2/0) at 0.30 eV; (0/−1) at 0.49 eV; (−1/−2) at 0.56 eV.", "At a charge of +2, its 3 nearest Ge (at first 2.44 to 2.51 Å away) move by 0.3 to 0.7 Å outwards. At a charge of 0, its 3 nearest Ge (at first 2.44 to 2.51 Å away) move by 0.1 to 0.6 Å inwards. At a charge of −2, one Ge atom nearby moves 2.3 Å, into the empty site, and then has 4 Ge at 2.53 to 3.05 Å and 1 Se at 2.62 Å.", "That near the conduction-band bottom, and at so high a charge, (0/−2) may not lie in the gap at all, given the error of the correction for the cell's size. Not every starting structure settled in the search for a distortion that traps an electron at a charge of +2, so a lower state at a charge of +1 may have been missed.", "At a charge of −2 it has in effect become Ge on S's site beside a vacancy of Ge. No barrier to that change was calculated, so a plain vacancy may persist, with other levels. Only the nearest neighbours are listed, so longer bonds may be left out.", "The study in r²SCAN has these doubts, which the hybrid hasn't tested. A separate search, for the crystal's doping limits, found this defect lower, with a formation energy at the valence-band top of 2.06 eV at a charge of −2, though perhaps on another site. So a stable charge or a level may be missing or wrong here.", "The remaining notes are on the crystal's structure and ground state.", "At its size, the gap in r²SCAN+rVV10 is typically 20 to 40% too narrow, by our tests, and can be under half the real one."]}, "run_times": {"this_property": ["Our DFT code, r²SCAN single point, 2 runs (12 atoms): 9 s (40 k-points) and 20 s (144 k-points) on 4 vCPUs (AMD EPYC).", "Our DFT code, r²SCAN single point with band energies (12 atoms, 100 k-points, bands at 148 k-points): 15 s on 16 vCPUs (AMD EPYC).", "Our DFT code, r²SCAN single point with band energies, 2 runs (12 atoms, 100 k-points): 17 s (bands at 22 k-points) and 17 s (bands at 30 k-points) on 4 vCPUs (AMD EPYC).", "Our DFT code, HSE06 single point with band energies (12 atoms, 70 k-points, bands at 6 k-points): 3.4 min on 16 vCPUs (AMD EPYC).", "Our DFT code, r²SCAN single point with band energies (12 atoms, 70 k-points, bands at 4 k-points): 19 s on 4 vCPUs (AMD EPYC).", "Our DFT code, r²SCAN DFPT Γ-point phonons, permittivity and Born charges with their ground state (12 atoms, 100 k-points, further k-points of its own for the field's response): 1.7 min on 16 vCPUs (AMD EPYC).", "pydefect, finite-size charge corrections, 19 runs: 2 to 4 s each on 4 vCPUs, summing to 50 s.", "Its runs, timed or not, include those on the perfect crystal, and the semilocal search for the defect's structures."]}}